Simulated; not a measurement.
{"material": "amorphous Ca₀.₈Si₀.₂O₁.₂ on monolayer WSe₂", "family": "amorphous insulators on monolayer channels", "design": {"channel": "WSe2", "host": "Ca", "guest": "Si", "share": 0.2, "nitrogen": 0}, "what": "one cell of amorphous Ca₀.₈Si₀.₂O₁.₂", "formula": "Ca40O60Si10", "method": "Quenched from the melt with the learned potential PET-MAD, which also gave the vibrations, and relaxed with its cell in r²SCAN (our DFT code). The gap with vibrations is from one snapshot, so its difference from the gap at rest is noisy. A gap is at Γ. It passes over one filled level for every 20 anions, and up to as many empty ones that are spread over fewer than ten atoms. Our DFT code is version 0.2.0, and VASP is version 6.6.1, in our patched build r10. PET-MAD gives forces in two ways, as the gradient of its energy and by a quicker direct prediction, which needn't agree with it. This cell was quenched with the gradient, and the glasses in the method's own check against measurements with the direct forces. The optical permittivity is from r²SCAN in VASP.", "check_against_measurements": {"summary": "This method failed its check, against 20 barriers for holes by photoemission on MoS₂ and WS₂ of one or more layers. A change of insulator was 1.31 eV off (root mean square), where 0.5 was allowed and predicting no change gives 1.28. The values were 1.0 eV off, and the worst, one each of TiO₂ and ZnO, 2.5 eV. Three changes of channel on silica were 0.95 eV off, against 0.57. Six conduction edges by internal photoemission were from 0.4 eV too low to 1.4 eV too high. These figures are from before hydrogen was tethered to the anions in the melt. The channel's gap, which the barrier for electrons subtracts, is unchecked, as are the density, the permittivity and the bonds.", "properties": {}}, "caveats": ["By our own rule, a cell is partly crystallised if its cations' strongest Bragg peak is over half a perfect crystal's. Glassy ones have 0.15 to 0.4 of it, and some lie between.", "The hybrid's gaps of these glasses can miss those of real films by about 2 eV either way. Silica's is 9.9 eV against a measured 8.9 (Afanas'ev and Stesmans, 2000)."], "quench_ps": 13.8, "partly_crystallised": false, "density_g_cm3": 3.014, "optical_permittivity_zz": 3.064, "gap_ev": {"r2scan": 4.149, "hse06": 5.13, "dielectric_dependent_pbe0": 6.558, "dielectric_dependent_pbe0_with_vibrations": 6.22}, "cations": {"Ca": {"anions_around": 5.775, "median_bond_angstrom": 2.376}, "Si": {"anions_around": 4.0, "median_bond_angstrom": 1.635}}, "largest_force_left_ev_angstrom": 0.036, "structure_from_learned_potential": {"lattice_angstrom": [[11.624, 0.0, 0.0], [0.0, 11.624, 0.0], [0.0, 0.0, 11.624]], "sites_fractional": [["O", 0.4566, 0.0391, 0.7337], ["O", 0.2792, 0.0787, 0.2267], ["O", 0.5804, 0.0072, 0.9904], ["Si", 0.1398, 0.0717, 0.2373], ["O", 0.2493, 0.2988, 0.9185], ["Ca", 0.0257, 0.6779, 0.0771], ["O", 0.0749, 0.6588, 0.8065], ["O", 0.2412, 0.7963, 0.7277], ["O", 0.5368, 0.12, 0.3175], ["Ca", 0.0292, 0.3784, 0.3156], ["O", 0.8467, 0.2778, 0.6952], ["Ca", 0.3425, 0.918, 0.8337], ["O", 0.5843, 0.3382, 0.2645], ["Si", 0.103, 0.7816, 0.7406], ["Ca", 0.0698, 0.2319, 0.6579], ["Si", 0.2097, 0.1751, 0.8682], ["Ca", 0.5793, 0.409, 0.0611], ["Ca", 0.8092, 0.6722, 0.8054], ["Ca", 0.8966, 0.6981, 0.3583], ["Ca", 0.6858, 0.2268, 0.4057], ["Ca", 0.9082, 0.9018, 0.6436], ["O", 0.6207, 0.5962, 0.7489], ["O", 0.6654, 0.3836, 0.5362], ["Ca", 0.868, 0.398, 0.5265], ["O", 0.0938, 0.9685, 0.1555], ["O", 0.0976, 0.4236, 0.6819], ["O", 0.783, 0.5295, 0.9394], ["O", 0.2784, 0.3579, 0.5585], ["O", 0.7535, 0.0973, 0.785], ["O", 0.0831, 0.1984, 0.2081], ["O", 0.8773, 0.0683, 0.0248], ["Ca", 0.1023, 0.8638, 0.438], ["Si", 0.8117, 0.1432, 0.665], ["O", 0.3765, 0.2971, 0.3171], ["O", 0.961, 0.3873, 0.9738], ["O", 0.2553, 0.0694, 0.9458], ["Ca", 0.8851, 0.2146, 0.8988], ["Ca", 0.7282, 0.9402, 0.4148], ["Ca", 0.4716, 0.725, 0.0763], ["Si", 0.2253, 0.4629, 0.6309], ["Ca", 0.2861, 0.6653, 0.8685], ["O", 0.1876, 0.5704, 0.0156], ["O", 0.7317, 0.6195, 0.3861], ["O", 0.7723, 0.3561, 0.0908], ["O", 0.4603, 0.2096, 0.1182], ["Ca", 0.1759, 0.6093, 0.3597], ["O", 0.8891, 0.8034, 0.0241], ["Ca", 0.4709, 0.3764, 0.5386], ["Ca", 0.3977, 0.0143, 0.0776], ["O", 0.3656, 0.1135, 0.5353], ["O", 0.3699, 0.4419, 0.088], ["O", 0.115, 0.0447, 0.3734], ["O", 0.757, 0.8438, 0.7356], ["Ca", 0.253, 0.8239, 0.2024], ["Ca", 0.1121, 0.4527, 0.8732], ["O", 0.319, 0.6333, 0.1989], ["Ca", 0.0502, 0.99, 0.9637], ["Ca", 0.4143, 0.9648, 0.3924], ["Ca", 0.5738, 0.1509, 0.8585], ["O", 0.0682, 0.7431, 0.2581], ["O", 0.0492, 0.2662, 0.4739], ["O", 0.9954, 0.5393, 0.42], ["Ca", 0.5808, 0.7288, 0.3297], ["Ca", 0.5889, 0.9023, 0.6683], ["O", 0.2122, 0.5776, 0.5511], ["Ca", 0.2364, 0.2151, 0.4307], ["O", 0.0498, 0.7762, 0.6096], ["O", 0.4549, 0.2597, 0.7028], ["O", 0.8876, 0.5457, 0.1385], ["Ca", 0.742, 0.6891, 0.0881], ["Ca", 0.6596, 0.5824, 0.5531], ["O", 0.4737, 0.5696, 0.4643], ["O", 0.5885, 0.5856, 0.1758], ["Ca", 0.3621, 0.7089, 0.5615], ["O", 0.9064, 0.8873, 0.4414], ["O", 0.464, 0.878, 0.2128], ["Si", 0.3863, 0.1432, 0.6689], ["Ca", 0.7531, 0.9297, 0.9171], ["Ca", 0.4488, 0.494, 0.2867], ["Ca", 0.7394, 0.4672, 0.2733], ["Ca", 0.8994, 0.9207, 0.1846], ["Ca", 0.7132, 0.4206, 0.7615], ["Ca", 0.2682, 0.2731, 0.129], ["O", 0.5936, 0.3364, 0.8887], ["O", 0.4618, 0.595, 0.9154], ["O", 0.2547, 0.1517, 0.7332], ["Si", 0.5487, 0.6753, 0.8379], ["Ca", 0.8707, 0.2045, 0.1714], ["O", 0.1844, 0.4557, 0.2168], ["O", 0.282, 0.8049, 0.4074], ["Ca", 0.9396, 0.1133, 0.4299], ["O", 0.3182, 0.8242, 0.0027], ["O", 0.8466, 0.3145, 0.3413], ["O", 0.8357, 0.5474, 0.656], ["O", 0.2963, 0.5018, 0.7462], ["Ca", 0.016, 0.5872, 0.6089], ["Si", 0.4865, 0.2348, 0.2532], ["O", 0.0703, 0.1717, 0.8575], ["O", 0.7287, 0.832, 0.2354], ["O", 0.4717, 0.7686, 0.7635], ["Ca", 0.4138, 0.3983, 0.8551], ["O", 0.7378, 0.1057, 0.5512], ["O", 0.9388, 0.0887, 0.6343], ["Ca", 0.6299, 0.9956, 0.1777], ["Si", 0.2641, 0.5264, 0.1242], ["Si", 0.854, 0.4548, 0.0331], ["O", 0.7951, 0.0727, 0.2855], ["O", 0.0404, 0.8887, 0.8023], ["O", 0.632, 0.741, 0.9324], ["O", 0.5589, 0.8596, 0.4831]]}, "structure_after_r2scan": {"lattice_angstrom": [[11.796, -0.016, 0.213], [-0.016, 11.617, -0.186], [0.213, -0.186, 11.441]], "sites_fractional": [["O", 0.4517, 0.0424, 0.7339], ["O", 0.2717, 0.0773, 0.2187], ["O", 0.5815, 0.0028, 0.9865], ["Si", 0.1343, 0.0692, 0.2351], ["O", 0.2453, 0.3021, 0.9187], ["Ca", 0.0263, 0.6763, 0.069], ["O", 0.0837, 0.6602, 0.8096], ["O", 0.2424, 0.7978, 0.7237], ["O", 0.5319, 0.1216, 0.3122], ["Ca", 0.0315, 0.3737, 0.3157], ["O", 0.8485, 0.277, 0.6987], ["Ca", 0.339, 0.9198, 0.8326], ["O", 0.5813, 0.337, 0.2622], ["Si", 0.1058, 0.7809, 0.7388], ["Ca", 0.0643, 0.23, 0.6604], ["Si", 0.2058, 0.1774, 0.8675], ["Ca", 0.5854, 0.4126, 0.0622], ["Ca", 0.8045, 0.6742, 0.8148], ["Ca", 0.9054, 0.6904, 0.3572], ["Ca", 0.6763, 0.2284, 0.4109], ["Ca", 0.9104, 0.8956, 0.6434], ["O", 0.6165, 0.5901, 0.749], ["O", 0.6683, 0.3929, 0.5418], ["Ca", 0.8675, 0.3961, 0.5281], ["O", 0.0862, 0.9636, 0.1546], ["O", 0.1175, 0.42, 0.6822], ["O", 0.7718, 0.527, 0.9462], ["O", 0.297, 0.3669, 0.5367], ["O", 0.7481, 0.0988, 0.7881], ["O", 0.0754, 0.1932, 0.2063], ["O", 0.8735, 0.0649, 0.0237], ["Ca", 0.1013, 0.865, 0.4356], ["Si", 0.8103, 0.1426, 0.6673], ["O", 0.3704, 0.2931, 0.2993], ["O", 0.958, 0.3976, 0.9617], ["O", 0.2513, 0.0743, 0.9454], ["Ca", 0.88, 0.2165, 0.9034], ["Ca", 0.7304, 0.9359, 0.4162], ["Ca", 0.4695, 0.7209, 0.0821], ["Si", 0.2384, 0.4641, 0.6213], ["Ca", 0.2891, 0.6687, 0.8646], ["O", 0.1962, 0.5682, 0.0141], ["O", 0.7371, 0.6258, 0.3842], ["O", 0.7771, 0.3504, 0.0873], ["O", 0.4675, 0.2034, 0.1061], ["Ca", 0.1753, 0.6092, 0.3586], ["O", 0.8847, 0.794, 0.0191], ["Ca", 0.4787, 0.4122, 0.5807], ["Ca", 0.3989, 0.0082, 0.0756], ["O", 0.365, 0.1105, 0.5329], ["O", 0.3739, 0.4378, 0.0821], ["O", 0.1121, 0.0452, 0.3743], ["O", 0.7545, 0.8384, 0.7298], ["Ca", 0.2513, 0.8226, 0.2014], ["Ca", 0.1175, 0.4498, 0.8757], ["O", 0.3203, 0.6295, 0.201], ["Ca", 0.0494, 0.9961, 0.9631], ["Ca", 0.4153, 0.9624, 0.3951], ["Ca", 0.566, 0.1539, 0.8665], ["O", 0.0728, 0.737, 0.2553], ["O", 0.0485, 0.2681, 0.4761], ["O", 0.9976, 0.5365, 0.4233], ["Ca", 0.5805, 0.7236, 0.3366], ["Ca", 0.5882, 0.9055, 0.674], ["O", 0.2161, 0.5794, 0.5482], ["Ca", 0.2438, 0.2142, 0.4281], ["O", 0.053, 0.7693, 0.6076], ["O", 0.449, 0.2616, 0.7065], ["O", 0.8833, 0.5479, 0.1403], ["Ca", 0.7374, 0.6874, 0.0923], ["Ca", 0.6726, 0.5945, 0.5584], ["O", 0.4853, 0.5816, 0.4676], ["O", 0.5854, 0.5834, 0.1813], ["Ca", 0.3618, 0.7151, 0.56], ["O", 0.907, 0.8839, 0.4392], ["O", 0.4615, 0.8793, 0.2114], ["Si", 0.3842, 0.1448, 0.6679], ["Ca", 0.7509, 0.9318, 0.9159], ["Ca", 0.4428, 0.4876, 0.2968], ["Ca", 0.7355, 0.4649, 0.2792], ["Ca", 0.8919, 0.9192, 0.1807], ["Ca", 0.7148, 0.4212, 0.7637], ["Ca", 0.2719, 0.2669, 0.1243], ["O", 0.5895, 0.3405, 0.8861], ["O", 0.4569, 0.5993, 0.9176], ["O", 0.2503, 0.1537, 0.7291], ["Si", 0.5462, 0.6756, 0.8389], ["Ca", 0.8666, 0.2011, 0.1753], ["O", 0.1862, 0.4511, 0.2136], ["O", 0.2805, 0.8071, 0.4068], ["Ca", 0.9366, 0.1146, 0.4294], ["O", 0.3193, 0.8253, 0.0025], ["O", 0.8441, 0.3142, 0.344], ["O", 0.8408, 0.5489, 0.6617], ["O", 0.322, 0.5026, 0.7281], ["Ca", 0.023, 0.5792, 0.615], ["Si", 0.486, 0.233, 0.2444], ["O", 0.068, 0.1744, 0.8615], ["O", 0.7216, 0.8344, 0.2338], ["O", 0.4734, 0.7689, 0.7655], ["Ca", 0.4109, 0.403, 0.8671], ["O", 0.7397, 0.1113, 0.5509], ["O", 0.935, 0.0844, 0.6353], ["Ca", 0.6257, 0.9935, 0.1778], ["Si", 0.2685, 0.5223, 0.1222], ["Si", 0.8512, 0.4567, 0.0322], ["O", 0.7914, 0.0708, 0.2888], ["O", 0.041, 0.8897, 0.8008], ["O", 0.6302, 0.7386, 0.9339], ["O", 0.5571, 0.864, 0.4863]]}, "run_times": ["r²SCAN and HSE06 on the channel in our DFT code, 2 runs (3 to 12 atoms): 24 to 45 s each on 16 vCPUs (AMD EPYC, Intel Xeon).", "melt and quench of the film with PET-MAD, 16 runs (144 atoms): 2,120 to 3,485 s each on 4 vCPUs (AMD EPYC).", "relaxation of the sheet on the film with PET-MAD and D3, 16 runs (180 atoms): 430 to 1,348 s each on 4 vCPUs (AMD EPYC).", "r²SCAN+rVV10 relaxation of the stack in our DFT code, 16 runs (180 atoms): 93 to 253 s each on 16 vCPUs (AMD EPYC, Intel Xeon).", "melt, quench and vibrations of the glass with PET-MAD, on its energy's gradient, 6 runs (110 atoms): 2,086 to 2,393 s each on 4 vCPUs (Intel Xeon).", "r²SCAN relaxation of the glass in our DFT code, 6 runs (110 atoms): 94 to 356 s each on 16 vCPUs (AMD EPYC, Intel Xeon).", "levels of the glass in our DFT code, once with HSE06 and twice with dielectric-dependent PBE0, 6 runs (110 atoms): 266 to 454 s each on 16 vCPUs (AMD EPYC, Intel Xeon)."]}